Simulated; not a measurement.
{"property": "core-level binding energies and their shifts (XPS)", "surface": "Ru(0001), with a quarter layer of O in hcp hollows (2×2)", "species": "SiH2(NHtBu)2 (bis(tert-butylamino)silane), after a reaction on the surface. It is split into C8H20N2Si (bonded to the surface's O and Ru) and 2 × H (bonded to the surface's Ru). Within the adsorbate 2 Si–H bonds opened. Within the slab 2 Ru–O bonds opened.", "structure_from": "r²SCAN+rVV10 in our DFT code relaxed it, after a search with a learned potential. That search was for the whole adsorbate and met this product on the way, so other products may lie lower, and the barrier to it wasn't calculated. In that functional it lies at -3.56 eV from the clean slab and the free adsorbate.", "series": ["Core levels of the products of the adsorption of the disubstituted silanes, SiH2X2, on Ru(0001), with a quarter layer of O in hcp hollows (2×2), changing the group X", "Core levels of the products of the adsorption of SiH2(NHtBu)2 on metals with adsorbed O, changing the metal, with its usual cover of O", "Core levels of the products of the adsorption of SiH2(NHtBu)2 on the metals, nitrides and oxides that meet in selective deposition, changing the surface", "Core levels of the products of the adsorption of SiH2(NHtBu)2 on Ru(0001), changing how the surface is ended"], "slab": "The slab was cut from the bulk crystal, with 4 atomic layers. The lowest 2 are held at the bulk's places. Its pattern was then repeated in a wider cell. Here its cell has 112 Ru, 7 O, Si, 22 H, 8 C and 2 N in all, on 1.76 nm², which makes 0.57 of the added species per nm².", "definition": "A binding energy is the energy that takes one electron out of that atom's core shell, with the other electrons relaxed and the nuclei held, as in the main line of an X-ray photoelectron spectrum (XPS). It counts from the Fermi level. For a shift from a gas, the clean face's work function is added. A shift is this line less the other, so that a positive one is a higher binding energy. Its initial-state part is the change in the depth of the shell's Kohn–Sham level without a hole, and its final-state part is the rest, which is negative where the hole is better screened. Satellites, multiplets and vibrations are left out.", "method": "Plane-wave PAW DFT in VASP 6.6.1, in r²SCAN, RPBE and PBEsol, all on that one structure, with a cutoff of 450 eV, real-space projectors, Gaussian smearing of 0.15 eV, a shifted 3×3 mesh, and the Coulomb kernel cut off across the vacuum. The PAW files are Ru, O, Si_GW, H, C and N_GW. Each energy is the difference of two self-consistent total energies, with and without the hole (ΔSCF). The hole is spherical and has no spin, and the rest of the core is frozen. The runs have no spin. The electron goes to the Fermi level. Our own classical correction, for a charge and its mirror image with the calculated dipole, takes out the repulsion of the hole's periodic images. Charges are Bader's, from critic2, and count the hole's own. They're only a rough guide to a shift, since a hole makes its atom's basin swell, and the border between two atoms of one element moves easily. So a species' gain of Bader electrons overstates what the hole draws from the slab, most of all where its atom is bonded to the surface. A bond here is a distance within about 0.4 Å of the sum of two covalent radii. For H that is 0.3 Å, so a line's fragment may be named without an H that bridges to the surface.", "scale": "The calculation gives only differences, so each functional is made to match one measured line of each element, which no shift depends on: Si 2p3/2 at 107.1 eV in SiH4 gas (our estimate from the 107.3 eV that Ozaki et al., 2016 give for Si 2p, which we take for the doublet's centre); N 1s at 405.52 eV in NH3 gas (as given by Jana and Herbert, 2023); C 1s at 290.84 eV in CH4 gas (as given by Wang and Chong, 2025); Ru 3d5/2 at 280 eV from the Fermi level in ruthenium (as given by the X-Ray Data Booklet); O 1s at 539.9 eV in H2O gas (as given by Ozaki et al., 2016).", "known_errors": "Our lab check was on faces of metals, clean and with atoms or small molecules. r²SCAN missed 19 measured shifts of the substrate's own top atoms by 0.07 eV on average, or 20% of their mean size (RPBE by 0.06 eV and PBEsol by 0.06 eV), and by 0.1 at most, and had the right sign in 15 of the 15 of 0.2 eV or more. It missed 34 binding energies by 0.20 eV on average, or 0.05% (RPBE by 0.26 eV and PBEsol by 0.27 eV), and by 0.7 at most. In a change of those from one species or surface to another it missed by 0.29 eV, or 23% of the changes' mean size. That met our own marks. It had no case like this one, with such a species on this sort of substrate, so these values' errors may be larger. On the molecules by which we chose the PAW files, r²SCAN's shifts differed on average from those of all-electron PySCF, whose whole core relaxes, by 0.18 eV for Si (7%; 6 molecules; 0.11 eV in the final-state part alone), 0.04 eV for N (1%; 8 molecules; 0.02 eV in the final-state part alone), 0.05 eV for C (1%; 10 molecules; 0.03 eV in the final-state part alone), 0.34 eV for Ru (5%; 3 molecules; 0.07 eV in the final-state part alone) and 0.03 eV for O (2%; 8 molecules; 0.05 eV in the final-state part alone). In tests on Al, Cu or Ru, a line moved by 0.02 eV on average and 0.07 at most with the holes twice as far apart, at the same coverage (6 holes, in PBEsol); by 0.01 eV on average and 0.02 at most with a finer k-mesh (6 holes, in PBEsol); by 0.04 eV on average and 0.14 at most with a cutoff of 600 eV and exact projectors (6 holes, in r²SCAN). At the top of a tall species the holes' distance moved one by 0.11 eV. No thicker slab of a metal was tested. No shift of a surface species from a free molecule was checked against measurements, and such a one also has the error of the face's vacuum level. The lines are for this coverage, and include the field of the species in the other cells. In three PBEsol tests outside metals, a quarter of the coverage moved a line by 0.14 to 0.37 eV, or 14 to 27% of the species' change to the vacuum level. A line also depends on its structure: bonds 0.02 Å shorter moved one molecule's Hf 4f by 0.22 eV.", "not_calculated": "The lines of 1 further sort of atom in or beside the species.", "substrate": {"about": "Its own lines are of a hole in a supercell of 96 atoms of the bulk crystal, at the slab's calculated lattice. The scales' crystals have lattices of their own, so even a pure metal's line can differ a little from the one that sets its scale.", "binding_energy_eV": {"Ru 3d5/2": {"r²SCAN": 279.99, "RPBE": 280.0, "PBEsol": 279.99}}, "clean_face's_work_function_eV": {"r²SCAN": 5.21, "RPBE": 5.02, "PBEsol": 5.3}, "work_function_with_the_species_in_r²SCAN_eV": 4.38}, "lines": [{"line": "Si 2p3/2", "atom": "Si1", "which_is": "Si in C8H20N2Si, bonded to 2 N, and to O and Ru of the surface", "atoms_like_it_with_itself": 1, "bond_lengths_ang": {"N": [1.71, 1.81], "surface O": [1.63], "surface Ru": [2.48]}, "height_over_the_clean_face's_outermost_heavy_atom_ang": 1.0, "binding_energy_eV": {"r²SCAN": 100.54, "RPBE": 100.53, "PBEsol": 100.51}, "shifts": [{"from": "free SiH2(NHtBu)2's Si bonded to 2 H and 2 N", "eV": {"r²SCAN": -0.52, "RPBE": -0.61, "PBEsol": -0.4}, "initial-state_part_in_r²SCAN_eV": 1.97, "final-state_part_in_r²SCAN_eV": -2.49}], "in_r²SCAN": {"bader_charge_without_and_with_the_hole_e": [2.7, 2.3], "species'_gain_of_bader_electrons_with_the_hole": 1.13, "correction_for_the_hole's_images_already_included_eV": -0.01}}, {"line": "N 1s", "atom": "N2", "which_is": "N in C8H20N2Si, bonded to H, C and Si, and to Ru of the surface", "atoms_like_it_with_itself": 1, "bond_lengths_ang": {"H": [1.02], "C": [1.52], "Si": [1.81], "surface Ru": [2.28]}, "height_over_the_clean_face's_outermost_heavy_atom_ang": 1.1, "binding_energy_eV": {"r²SCAN": 398.28, "RPBE": 398.34, "PBEsol": 398.41}, "shifts": [{"from": "free SiH2(NHtBu)2's N bonded to H, C and Si", "eV": {"r²SCAN": -0.06, "RPBE": -0.13, "PBEsol": 0.05}, "initial-state_part_in_r²SCAN_eV": 2.6, "final-state_part_in_r²SCAN_eV": -2.66}], "in_r²SCAN": {"bader_charge_without_and_with_the_hole_e": [-1.42, -1.34], "species'_gain_of_bader_electrons_with_the_hole": 0.59, "correction_for_the_hole's_images_already_included_eV": -0.02}}, {"line": "C 1s", "atom": "C3", "which_is": "C in C8H20N2Si, bonded to N and 3 C", "atoms_like_it_with_itself": 1, "bond_lengths_ang": {"N": [1.47], "C": [1.53, 1.53, 1.53]}, "height_over_the_clean_face's_outermost_heavy_atom_ang": 3.2, "binding_energy_eV": {"r²SCAN": 285.77, "RPBE": 285.84, "PBEsol": 285.86}, "shifts": [{"from": "free SiH2(NHtBu)2's C bonded to N and 3 C", "eV": {"r²SCAN": -0.42, "RPBE": -0.47, "PBEsol": -0.35}, "initial-state_part_in_r²SCAN_eV": 0.97, "final-state_part_in_r²SCAN_eV": -1.39}], "in_r²SCAN": {"bader_charge_without_and_with_the_hole_e": [0.46, -0.67], "species'_gain_of_bader_electrons_with_the_hole": 0.36, "correction_for_the_hole's_images_already_included_eV": -0.16}}, {"line": "C 1s", "atom": "C4", "which_is": "C in C8H20N2Si, bonded to 3 C and N", "atoms_like_it_with_itself": 1, "bond_lengths_ang": {"C": [1.52, 1.53, 1.53], "N": [1.52]}, "height_over_the_clean_face's_outermost_heavy_atom_ang": 2.1, "binding_energy_eV": {"r²SCAN": 285.91, "RPBE": 285.92, "PBEsol": 285.96}, "shifts": [{"from": "free SiH2(NHtBu)2's C bonded to N and 3 C", "eV": {"r²SCAN": -0.29, "RPBE": -0.39, "PBEsol": -0.25}, "initial-state_part_in_r²SCAN_eV": 1.66, "final-state_part_in_r²SCAN_eV": -1.95}], "in_r²SCAN": {"bader_charge_without_and_with_the_hole_e": [0.34, -0.72], "species'_gain_of_bader_electrons_with_the_hole": 0.48, "correction_for_the_hole's_images_already_included_eV": -0.05}}, {"line": "N 1s", "atom": "N5", "which_is": "N in C8H20N2Si, bonded to H, C and Si", "atoms_like_it_with_itself": 1, "bond_lengths_ang": {"H": [1.01], "C": [1.47], "Si": [1.71]}, "height_over_the_clean_face's_outermost_heavy_atom_ang": 2.5, "binding_energy_eV": {"r²SCAN": 397.62, "RPBE": 397.68, "PBEsol": 397.73}, "shifts": [{"from": "free SiH2(NHtBu)2's N bonded to H, C and Si", "eV": {"r²SCAN": -0.73, "RPBE": -0.79, "PBEsol": -0.63}, "initial-state_part_in_r²SCAN_eV": 1.09, "final-state_part_in_r²SCAN_eV": -1.82}], "in_r²SCAN": {"bader_charge_without_and_with_the_hole_e": [-1.59, -1.37], "species'_gain_of_bader_electrons_with_the_hole": 0.47, "correction_for_the_hole's_images_already_included_eV": -0.08}}, {"line": "C 1s", "atom": "C6", "which_is": "C in C8H20N2Si, bonded to 3 H and C", "atoms_like_it_with_itself": 5, "bond_lengths_ang": {"H": [1.09, 1.09, 1.09], "C": [1.53]}, "height_over_the_clean_face's_outermost_heavy_atom_ang": 3.2, "binding_energy_eV": {"r²SCAN": 284.5, "RPBE": 284.6, "PBEsol": 284.5}, "shifts": [{"from": "free SiH2(NHtBu)2's C bonded to 3 H and C", "eV": {"r²SCAN": -0.45, "RPBE": -0.5, "PBEsol": -0.38}, "initial-state_part_in_r²SCAN_eV": 0.98, "final-state_part_in_r²SCAN_eV": -1.43}], "in_r²SCAN": {"bader_charge_without_and_with_the_hole_e": [-0.06, -1.11], "species'_gain_of_bader_electrons_with_the_hole": 0.32, "range_of_the_like_atoms'_initial-state_shifts_from_this_one_eV": [-0.33, 0.35], "correction_for_the_hole's_images_already_included_eV": -0.15}}, {"line": "C 1s", "atom": "C7", "which_is": "C in C8H20N2Si, bonded to 3 H and C", "atoms_like_it_with_itself": 1, "bond_lengths_ang": {"H": [1.09, 1.09, 1.12], "C": [1.52]}, "height_over_the_clean_face's_outermost_heavy_atom_ang": 1.5, "binding_energy_eV": {"r²SCAN": 284.32, "RPBE": 284.32, "PBEsol": 284.25}, "shifts": [{"from": "free SiH2(NHtBu)2's C bonded to 3 H and C", "eV": {"r²SCAN": -0.63, "RPBE": -0.78, "PBEsol": -0.62}, "initial-state_part_in_r²SCAN_eV": 1.99, "final-state_part_in_r²SCAN_eV": -2.62}], "in_r²SCAN": {"bader_charge_without_and_with_the_hole_e": [-0.01, -1.1], "species'_gain_of_bader_electrons_with_the_hole": 0.43, "correction_for_the_hole's_images_already_included_eV": -0.02}}, {"line": "Ru 3d5/2", "atom": "Ru8", "which_is": "surface Ru bonded to H and 9 Ru, and to Si of the species", "atoms_like_it_with_itself": 1, "bond_lengths_ang": {"H": [1.64], "Ru": "2.62 to 2.75", "species Si": [2.48]}, "height_over_the_clean_face's_outermost_heavy_atom_ang": -1.1, "binding_energy_eV": {"r²SCAN": 279.67, "RPBE": 279.69, "PBEsol": 279.66}, "shifts": [{"from": "the substrate's own line", "eV": {"r²SCAN": -0.32, "RPBE": -0.31, "PBEsol": -0.33}, "initial-state_part_in_r²SCAN_eV": -0.45, "final-state_part_in_r²SCAN_eV": 0.13}], "in_r²SCAN": {"bader_charge_without_and_with_the_hole_e": [-0.18, -0.46], "correction_for_the_hole's_images_already_included_eV": 0.0}}, {"line": "O 1s", "atom": "O9", "which_is": "surface O bonded to Ru, and to Si of the species", "atoms_like_it_with_itself": 1, "bond_lengths_ang": {"Ru": [2.02], "species Si": [1.63]}, "height_over_the_clean_face's_outermost_heavy_atom_ang": 0.8, "binding_energy_eV": {"r²SCAN": 529.24, "RPBE": 529.3, "PBEsol": 529.46}, "in_r²SCAN": {"bader_charge_without_and_with_the_hole_e": [-1.32, -0.85], "correction_for_the_hole's_images_already_included_eV": -0.01}}, {"line": "Ru 3d5/2", "atom": "Ru10", "which_is": "surface Ru bonded to H, O and 9 Ru", "atoms_like_it_with_itself": 2, "bond_lengths_ang": {"H": [1.87], "O": [2.01], "Ru": "2.60 to 2.84"}, "height_over_the_clean_face's_outermost_heavy_atom_ang": -1.1, "binding_energy_eV": {"r²SCAN": 279.95, "RPBE": 279.95, "PBEsol": 279.95}, "shifts": [{"from": "the substrate's own line", "eV": {"r²SCAN": -0.04, "RPBE": -0.05, "PBEsol": -0.05}, "initial-state_part_in_r²SCAN_eV": 0.06, "final-state_part_in_r²SCAN_eV": -0.1}], "in_r²SCAN": {"bader_charge_without_and_with_the_hole_e": [0.29, -0.03], "correction_for_the_hole's_images_already_included_eV": 0.0}}, {"line": "Ru 3d5/2", "atom": "Ru11", "which_is": "surface Ru bonded to 9 Ru, and to N of the species", "atoms_like_it_with_itself": 1, "bond_lengths_ang": {"Ru": "2.59 to 2.81", "species N": [2.28]}, "height_over_the_clean_face's_outermost_heavy_atom_ang": -1.1, "binding_energy_eV": {"r²SCAN": 279.9, "RPBE": 279.9, "PBEsol": 279.92}, "shifts": [{"from": "the substrate's own line", "eV": {"r²SCAN": -0.09, "RPBE": -0.09, "PBEsol": -0.08}, "initial-state_part_in_r²SCAN_eV": -0.08, "final-state_part_in_r²SCAN_eV": -0.01}], "in_r²SCAN": {"bader_charge_without_and_with_the_hole_e": [0.14, -0.17], "correction_for_the_hole's_images_already_included_eV": 0.0}}], "agreement_of_the_functionals": {"shifts_whose_sign_they_agree_on": 7, "shifts_whose_sign_they_disagree_on": 0, "other_shifts_within_0.1_eV_of_zero_in_one_or_more": 3, "their_mean_span": "0.11 eV, or 32% of the shifts' mean size"}, "clean_face's_top_atoms'_binding_energies_in_r²SCAN_eV": ["O bonded to 3 Ru, 0.0 Å deep: 530.12", "Ru bonded to O and 9 Ru, 1.1 Å deep: 280.10", "Ru bonded to 9 Ru, 1.2 Å deep: 279.49", "Ru bonded to 12 Ru, 3.2 Å deep: 280.20"], "structure": {"about": "In Å, with z along the outward normal. The atoms with lines are numbered, and the rest of the species and the slab's nearest atoms follow.", "cell_ang": [[14.271, 0.0, 0.0], [-7.136, 12.359, 0.0], [0.0, 0.0, 23.0]], "atoms": ["Si1 0.00 0.00 0.00", "N2 -1.75 0.47 0.09", "C3 1.34 1.44 2.18", "C4 -2.75 -0.04 1.12", "N5 0.90 0.25 1.43", "C6 0.26 2.52 2.12", "C7 -3.75 -0.99 0.48", "Ru8 0.56 1.09 -2.16", "O9 0.02 -1.61 -0.21", "Ru10 2.61 -0.70 -2.14", "Ru11 -1.98 0.28 -2.16", "C -2.05 -0.80 2.25", "C -3.50 1.17 1.67", "H -4.46 -1.39 1.21", "H -4.40 -0.42 -0.24", "H -3.26 -1.85 0.01", "H -1.35 -0.16 2.78", "H -2.80 -1.16 2.95", "H -1.50 -1.66 1.86", "H -4.25 0.85 2.39", "H -4.00 1.71 0.87", "H -2.81 1.85 2.17", "H -1.79 1.48 0.14", "C 2.65 2.00 1.64", "C 1.54 1.01 3.64", "H 3.42 1.23 1.61", "H 2.52 2.38 0.62", "H 3.01 2.83 2.26", "H 0.07 2.86 1.10", "H -0.68 2.15 2.55", "H 0.57 3.39 2.69", "H 2.30 0.23 3.70", "H 0.61 0.61 4.06", "H 1.86 1.85 4.25", "H 1.44 -0.57 1.68", "H 0.59 1.63 -0.61", "H 3.21 -2.14 -1.12", "O 3.71 0.56 -1.03", "Ru 0.11 -1.58 -2.23", "Ru -4.46 -0.68 -2.25", "Ru -2.48 -2.48 -2.25", "O 8.75 2.28 -1.02", "O -0.43 4.08 -1.02", "Ru -3.47 0.54 -4.27", "Ru -3.91 2.00 -2.18", "Ru -0.95 1.40 -4.27", "Ru 3.12 -2.13 -4.25", "Ru 2.11 -3.27 -2.15", "Ru -1.50 2.85 -2.19", "Ru 1.13 -0.39 -4.30", "Ru -1.43 -1.24 -4.27", "Ru 1.63 2.29 -4.27", "Ru 3.65 0.51 -4.31", "Ru 1.20 3.74 -2.16", "Ru 4.70 -2.43 -2.24", "Ru 3.13 2.07 -2.17", "Ru 5.30 0.20 -2.17", "Ru -4.92 -3.35 -2.18", "Ru 7.69 1.04 -2.16"]}, "run_times": ["the ground state of a slab in VASP, in PBEsol and then RPBE and then r²SCAN (152 atoms): 6,842 s on 16 vCPUs (AMD EPYC).", "a core hole of a slab in VASP, in PBEsol and then RPBE and then r²SCAN, 11 runs (152 atoms): 7,873 to 23,228 s each on 16 vCPUs (AMD EPYC, Intel Xeon)."]}